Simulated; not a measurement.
{"formula": "Ag2CdSnS4", "space_group": "Pmn2_1", "property": "spontaneous polarisation and its reversal", "method": {"name": "r²SCAN+rVV10, with a search for a non-polar structure from which the Berry phase could be followed, at 0 K", "program": "The DFT code, with our own scripts for that search", "known_error": "In our tests on eight crystals a second program repeated the reference's energy within about 4 meV per atom, but those references all had sound paths to their crystals, and lay less than 200 meV per atom above them."}, "notes": ["The reference was relaxed with its symmetry held, and is given with its own axes, origin and order of sites.", "The search went on to far references, which take a large shear, or a shift of over 1.2 Å for some atom or 0.56 Å as a root mean square.", "Of six far references that were found, DFT was given only the one that a learned potential, PET-OMat, chose after relaxing each itself. No value here is the potential's.", "References were sought only in the crystal's primitive cell. An antipolar order that needs a larger cell wasn't tried, and could lie far lower, even below the crystal.", "The values leave out spin–orbit coupling.", "The remaining notes are on the crystal's structure and ground state.", "r²SCAN+rVV10 puts Cu's and Ag's filled d levels too high, so such a compound's gap is typically 0.6 to 1.1 eV too narrow, and can close."], "caution": "Some of these results are doubtful; see the notes after them.", "values": {"spontaneous_polarisation_μC_per_cm2": null, "switching_barrier_upper_bound_meV_per_atom": null, "polar_well_depth_upper_bound_meV_per_atom": null, "ideal_switching_field_upper_bound_MV_per_cm": null, "reference_energy_above_the_crystal_meV_per_atom": 111, "reference_structure": {"space_group": "Pmmn", "origin_choice": 2, "cell": {"a": 5.555, "b": 8.138, "c": 8.086}, "sites": [["Ag", "4e", 0.25, 0.5207, 0.1584], ["Cd", "2a", 0.25, 0.25, 0.6392], ["Sn", "2b", 0.25, 0.75, 0.6826], ["S", "2a", 0.25, 0.25, 0.3294], ["S", "2b", 0.25, 0.75, 0.3847], ["S", "4e", 0.25, 0.0022, 0.8416]]}}, "structure": {"cell": {"a": 7.993, "b": 7.169, "c": 6.752}, "sites": [["Ag", "4b", 0.2461, 0.1727, 0], ["Cd", "2a", 0, 0.3463, 0.4821], ["Sn", "2a", 0, 0.6691, 0.9857], ["S", "2a", 0, 0.3555, 0.8596], ["S", "2a", 0, 0.6725, 0.3424], ["S", "4b", 0.2433, 0.838, 0.8715]], "relaxed_in": "r²SCAN+rVV10", "starting_structure": "a calculated one from the Open Quantum Materials Database"}, "ground_state": {"method": "r²SCAN+rVV10", "program": "dft", "energy_above_hull_meV_per_atom": 8, "magnetic_order": "none"}, "notes_on_the_results": {"notes": ["No polarisation or barrier is given. The reference is a non-polar structure halfway to the reversed crystal, but it has no gap, or one under 0.15 eV, in r²SCAN+rVV10 (whose gaps are usually too narrow). Each atom is taken straight to a nearby place of its kind in the reversed copy, so routes on which a group turns far, and most on which layers slide, aren't tried.", "With no path to it, a reference this high says little of how firmly the crystal is polar, and no depth is given for the polar well.", "A far one, in space group Pmna, lies 100 meV per atom above the crystal. It gives no polarisation, since it has no gap, or one under 0.15 eV, in r²SCAN+rVV10 (whose gaps are usually too narrow)."]}, "run_times": {"this_property": ["r²SCAN+rVV10 relaxation, 4 runs (16 atoms): from 18 s (120 k-points, 4 steps) to 24 s (54 k-points, 11 steps) on 16 vCPUs (AMD EPYC), summing to 87 s.", "r²SCAN+rVV10 single point, 2 runs (16 atoms): 13 s (256 k-points) and 14 s (250 k-points) on 16 vCPUs (AMD EPYC).", "The learned potential PET-OMat, screening of polarisation-switching paths (16 atoms, 6 paths): 30 s on 4 vCPUs (Intel Xeon).", "r²SCAN+rVV10 single point with band energies, 3 runs (16 atoms, 128 k-points): from 12 s (bands at 18 k-points) to 36 s (bands at 388 k-points) on 16 vCPUs (AMD EPYC), summing to 64 s.", "Together these used 49 vCPU-minutes."]}}